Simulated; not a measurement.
{"formula": "Ca2PdPt3Sn4", "space_group": "P-4m2", "property": "orbital make-up of the electronic states", "method": {"name": "r²SCAN, with Löwdin's projections of the states", "program": "our DFT code", "known_error": "In our tests on 61 crystals, our DFT code and VASP agreed within 0.05 eV on a centre and 1 point on a share nine times in ten, but another choice of orbitals often changes a share by 10 to 60% of itself, and typically moves a centre by 0.1 eV, or by 0.3 for an early metal's d and 0.7 for a metal's p."}, "notes": ["Our DFT code projects the states on free atoms' orbitals, made orthogonal by Löwdin's method, and our own script averages over energy, so counts and shares are approximate.", "A shell's centre is the mean energy of the middle 80% of its filled states, over all its element's atoms, and its marks are the means around their 10% and 90% points. Its count includes its share of the bonds, so a formally empty shell has one too.", "Energies are from the Fermi level, and states are counted down to −12 eV, or −17 for Sn 5s and Sn 5p. A shell may have gaps between its marks, so its centre is a mean and needn't be a level. Weight in a distant band can pull a mark far out, and the centre too.", "Densities of states are of both spins, and are converged to about 5%, except beside narrow peaks and in dips. Those at the Fermi level are averaged over about 0.1 eV, so beside a steep edge they take in its tail.", "The rest of the states lies in shells that aren't named, such as most elements' outer s, or in no orbital, as between the atoms. Most metals' empty p shells aren't projected on, so their neighbours' counts and shares take in part of that weight.", "The empty d shell of Ca is projected on for the shares, and not for the counts.", "The d shell of Ca is wide enough to take in part of the neighbours' states, so its weight at the Fermi level can be too high.", "These states are calculated without spin–orbit coupling, which would split Pt 5d and Sn 5p."], "values": {"filled_shells": {"Pd 4d": {"electrons_per_atom": 9.4, "centre_eV": -3.28, "lower_mark_eV": -4.7, "upper_mark_eV": -2.0}, "Pt 5d": {"electrons_per_atom": 9.1, "centre_eV": -3.61, "lower_mark_eV": -5.1, "upper_mark_eV": -2.0}, "Sn 5s": {"electrons_per_atom": 1.5, "centre_eV": -7.86, "lower_mark_eV": -10.0, "upper_mark_eV": -2.1}, "Sn 5p": {"electrons_per_atom": 2.9, "centre_eV": -3.37, "lower_mark_eV": -6.3, "upper_mark_eV": -0.5}}, "states_at_the_fermi_level_per_eV_per_atom": 0.41, "mean_states_per_eV_per_atom_in_ranges_from_the_fermi_level": {"−1.5 to 0 eV": 0.46, "−0.3 to 0 eV": 0.47, "0 to 0.3 eV": 0.39, "0 to 1.5 eV": 0.38}, "shares_at_the_fermi_level_percent": {"Sn 5p": 44, "Pt 5d": 18, "Ca 3d": 17, "Pd 4d": 6, "Sn 5s": 4, "the rest": 11}, "states_at_the_fermi_level_per_eV_per_atom_of_its_element": {"Ca 3d": 0.36, "Pd 4d": 0.25, "Pt 5d": 0.25, "Sn 5s": 0.043, "Sn 5p": 0.45}}, "structure": {"cell": {"a": 4.567, "c": 10.709}, "sites": [["Ca", "2g", 0, 0.5, 0.2421], ["Pd", "1a", 0, 0, 0], ["Pt", "1b", 0.5, 0.5, 0], ["Pt", "2g", 0, 0.5, 0.6307], ["Sn", "1c", 0.5, 0.5, 0.5], ["Sn", "1d", 0, 0, 0.5], ["Sn", "2g", 0, 0.5, 0.8743]], "relaxed_in": "r²SCAN", "starting_structure": "a calculated one from the Alexandria database"}, "ground_state": {"method": "r²SCAN", "program": "our DFT code", "energy_above_hull_meV_per_atom": 36, "magnetic_order": "none"}, "notes_on_the_results": {"notes": ["Within 1.5 eV of the Fermi level the density of states, per eV and atom and averaged over about 0.1 eV, is highest (0.52) at −0.70 eV. Within 1.5 eV of the Fermi level it is lowest (0.30) at the upper end of that range."]}, "run_times": {"this_property": ["Our DFT code, r²SCAN single point with density of states, 2 runs (10 atoms, 256 k-points, 1,350-point k-mesh for the density of states): 25 to 44 s each on 16 vCPUs.", "Of these, the runs added for the analysis of the shells (methods run: r²SCAN) used 6.7 vCPU-minutes.", "Of these, the runs added for the analysis of the Fermi level (methods run: r²SCAN) used 12 vCPU-minutes.", "A calculation may also rest on runs that weren't added for it."]}}